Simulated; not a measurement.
{"formula": "Sr3Al3Ge2SbO14", "space_group": "P321", "property": "band gap", "method": {"name": "HSE06, without phonons or spin–orbit coupling, but for the values that name the coupling", "program": "dft"}, "notes": ["HSE06's band edges were sought on its k-mesh, at points where the ground state's bands lie at or near their edges, and where its own levels pointed to a narrower gap. So a place that symmetry doesn't fix is usually taken from those bands, and is only rough.", "The change that spin–orbit coupling makes to the gap is from HSE06 made self-consistent with it.", "Coordinates of k are in the reciprocal axes of the conventional cell."], "structure": {"cell": {"a": 8.311, "c": 5.051}, "sites": [["Sr", "3e", 0.4259, 0, 0], ["Al", "3f", 0.7512, 0, 0.5], ["Ge", "2d", "1/3", "2/3", 0.4771], ["Sb", "1a", 0, 0, 0], ["O", "2d", "1/3", "2/3", 0.8167], ["O", "6g", 0.0969, 0.2194, 0.7633], ["O", "6g", 0.1586, 0.6998, 0.3339]], "relaxed_in": "r²SCAN", "starting_structure": "a calculated one from the Materials Cloud three-dimensional crystals database, as copied in the data set Massive Atomic Diversity"}, "values": {"band_gap_eV": 5.47, "gap_type": "indirect", "valence_top_at": "near k = (0, 0, 0.36)", "conduction_bottom_at": "Γ", "least_direct_gap_eV": 5.55, "least_direct_gap_at": "Γ", "band_gap_with_spin_orbit_eV": 5.46, "least_direct_gap_with_spin_orbit_eV": 5.55}, "ground_state": {"method": "r²SCAN", "program": "dft", "energy_above_hull_meV_per_atom": 0, "band_gap_eV": 4.36, "band_gap_with_spin_orbit_eV": 4.36, "magnetic_order": "none"}, "notes_on_the_results": {"on_the_method": {"known_error": "In our tests on crystals other than halides to which it gave 4 to 6 eV, HSE06 missed 14 measured band gaps by 0.4 eV on average, nearly always too narrow, and 28 edges of absorption by as much, either way."}}, "run_times": {"this_property": ["HSE06 single point with band energies, 2 runs (23 atoms): 31 s (16 k-points, bands at 1 k-point) and 80 s (36 k-points, bands at 3 k-points) on 16 vCPUs.", "HSE06+SOC single point with band energies (23 atoms, 16 k-points, bands at 1 k-point): 2.2 min on 32 vCPUs (Intel Xeon).", "Together these used 99 vCPU-minutes."]}}